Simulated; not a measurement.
{"formula": "C12H10Br2CdN4S4", "space_group": "P2_12_12", "property": "effective masses", "method": {"name": "r²SCAN+rVV10 without spin–orbit coupling or phonons, as the bare bands' conductivity masses, averaged over each edge's carriers at 300 K", "program": "The DFT code and BoltzTraP2 26.3.1"}, "notes": ["A carrier's mass is the harmonic mean over directions.", "The distance to the next band is the least at one k-point, among the states within 0.1 eV of the edge.", "A density-of-states mass gives the effective density of states at 300 K, and can lie under the conductivity mass where a band isn't parabolic.", "Values are capped at 50 mₑ. A heavier mass is only rough, and the interpolation's noise can make it far too light.", "Coordinates of k are in the reciprocal axes of the conventional cell.", "The remaining notes are on the crystal's structure and ground state.", "In a crystal of molecules, the gap in r²SCAN+rVV10 was typically 35 to 45% narrower than by G₀W₀ in our tests."], "caution": "Some of these results are doubtful; see the notes after them.", "values": {"electron_mass_mₑ": 4.2, "electron_masses_by_direction_mₑ": {"along c": 2.8, "along b": 4.4, "along a": 7.9}, "electron_density_of_states_mass_mₑ": 3.4, "effective_density_of_conduction_states_at_300_K_per_cm3": 1.6e+20, "conduction_bottom_at": "Γ", "distance_to_the_next_conduction_band_eV": 0.0, "hole_mass_mₑ": 5.4, "hole_masses_by_direction_mₑ": {"along c": 1.9, "along a": "over 50", "along b": "over 50"}, "hole_density_of_states_mass_mₑ": 7.8, "effective_density_of_valence_states_at_300_K_per_cm3": 5.5e+20, "valence_top_at": "zone-boundary point k = (0, 0, 0.5)", "distance_to_the_next_valence_band_eV": 0.0}, "structure": {"cell": {"a": 10.907, "b": 16.499, "c": 4.932}, "sites": [["Cd", "2a", 0, 0, 0.2405], ["C", "4c", 0.0122, 0.3837, 0.2936], ["C", "4c", 0.0526, 0.2555, 0.5], ["C", "4c", 0.0829, 0.313, 0.3103], ["C", "4c", 0.0902, 0.6072, 0.4602], ["C", "4c", 0.1159, 0.6672, 0.6456], ["C", "4c", 0.1766, 0.8508, 0.2633], ["N", "4c", 0.0437, 0.7327, 0.6647], ["N", "4c", 0.182, 0.7981, 0.1044], ["H", "4c", 0.0675, 0.7751, 0.8092], ["H", "4c", 0.1025, 0.1994, 0.528], ["H", "4c", 0.1492, 0.5544, 0.4496], ["H", "4c", 0.161, 0.3031, 0.1779], ["H", "4c", 0.1921, 0.6639, 0.7867], ["S", "4c", 0.0652, 0.4559, 0.0585], ["S", "4c", 0.1677, 0.9224, 0.4954], ["Br", "4c", 0.1285, 0.0989, 0.945]], "relaxed_in": "r²SCAN+rVV10", "starting_structure": "a measured one from the Crystallography Open Database"}, "ground_state": {"method": "r²SCAN+rVV10", "program": "dft", "energy_above_hull_meV_per_atom": 238, "magnetic_order": "none"}, "notes_on_the_results": {"notes": ["Holes, whose edge lies at the zone-boundary point k = (0, 0, 0.5): 1.85 mₑ along c, 79 along a and 250 along b, with a harmonic mean of 5.39. Their density-of-states mass, with all bands and valleys, is 7.81 mₑ. Two bands meet at the edge, to within 5 meV.", "HSE06 puts the valence top at zone-boundary point k = (0, 0.5, 0.5), so the holes' masses may differ from these."], "on_the_method": {"known_error": "We have no test on crystals of molecules or on bands as narrow as its electrons' and holes', whose masses depend strongly on the functional, and whose real carriers often hop as small polarons."}}, "run_times": {"this_property": ["r²SCAN+rVV10 single point with band energies, 7 runs (66 atoms, 12 k-points): from 21 s (bands at 1 k-point) to 8.0 min (bands at 320 k-points) on 16 vCPUs (Intel Xeon), summing to 20 min.", "BoltzTraP2, band interpolation and Boltzmann transport (66 atoms, 12 bands, 234 irreducible k-points): 6 s on 4 vCPUs (AMD EPYC).", "Together these used 5.4 vCPU-hours."]}}